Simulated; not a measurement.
{"conductor": "Co (fcc)", "space_group": "Fm-3m (225)", "shape": "a free-standing (110) film", "atoms_in_the_bare_cut's_repeat": "Co15", "nominal_thickness_nm_at_PBEsol's_lattice": 1.84, "series": ["The (110) films of Co (fcc)", "Conductors' bare films of about 1.8 nm in thickness"], "about": "The ballistic conductance counts the channels that are open along the current, with the atoms at rest. It's the most that this perfect periodic structure could pass, with ideal contacts, and isn't a resistivity: a real line conducts far less once it's longer than a mean free path, and roughness can scatter its surface's states most.", "method": "Plane-wave PAW DFT in VASP, in PBEsol, r²SCAN and RPBE, at 450 eV, with the datasets Co, about 15 Å of vacuum and no dipole correction. The structure is PBEsol's, and in r²SCAN and RPBE it's scaled evenly to that method's own bulk volume, without being relaxed again. The self-consistent run, which gives the work function, has a Gaussian smearing of 0.06 eV, and k-points that span 60 Å or more. In its fixed potential we took the bands and their slopes at 247 k-points in PBEsol. Our own script then continued each level linearly across its cell of that mesh, found the chemical potential at 300 K, and averaged the number of open channels over the electrons' energies. The bulk's values are calculated likewise, along the same direction. The nominal thickness is that of a layer that holds the conductor's atoms at the bulk's mean volume for an atom. The excess energy is at 0 K, over as much of the bulk crystal as its atoms make. 1 fΩ m² is 10⁻¹⁵ Ω m², and one quantum is 77.5 µS.", "structure_found_by": "It's a flat cut through the crystal. It keeps PBEsol's bulk lattice along its plane, in the shortest repeat. PBEsol relaxed all its atoms, both as cut and from a shaken start with no symmetry. The shaken one ended no lower, to within 6 meV, so PBEsol then relaxed the other. Longer repeats and other packings weren't searched, so it needn't be the lowest form, and a real film might reconstruct or break up. PBEsol's relaxation has 0.1 eV of smearing, and k-points that span 40 Å or more. With those it also tried a start with parallel moments and one with mixed signs, and larger moments where a start didn't settle. As in the bulk, it was relaxed with moments, and the lowest state was kept. The other methods start from its moments. Each method's final run also started from larger moments, whose state is taken, with no further relaxation, if it's over 3 meV lower. Another magnetic order may be lower still.", "tests": "Our sums gave free electrons' exact conductance within 1% in one, two and three dimensions, but they can miscount at a node or a small gap, usually upwards, unless the mesh there is very fine. Several metals' bulk conductances are within about 1% of those that a second code, our DFT code, gave by another method, and CoSi's and CuAl2's within 3%. A finer mesh moved most tested bulks' by at most about 1%. In seven films, of Cu, Ru, Mo, NiAl, MoP, CoSi and NbAs, a cutoff of 600 eV, 5 Å more vacuum, denser k-points or a finer mesh for the bands moved r²SCAN's conductance by at most 1.1%, its excess energy by 0.4% and its work function by 0.03 eV (0.7%). ", "lab_check": "The conductance hasn't been checked against measurements. The work functions missed our check, on 24 clean faces of ten elements, in films of 1.5 nm or more, against Derry, Kern and Worth's recommended values (as arXiv:1902.07811 quotes them). On average r²SCAN's were 0.28 eV (5.9%) off, PBEsol's 0.20 eV (4.2%) and RPBE's 0.41 eV (8.7%), mostly too low, where our mark was 5%. Their changes between faces were 38 to 43% off, against a mark of 35%, though about 89% had the right sign.", "doubts": ["Some of these results are doubtful; see the notes after them."], "results": {"PBEsol": {"ballistic_conductance_along": {"[1-10]": {"in_quanta_of_2e2_over_h_per_nm_of_width": 32.3, "per_area_of_the_cross_section_per_fOhm_m2": 1.36, "the_bulk's_per_fOhm_m2": 1.66, "over_the_bulk's": 0.819, "quanta_with_the_chemical_potential_shifted_by_eV": {"-0.2": 30.4, "-0.1": 31.2, "+0.1": 32.4, "+0.2": 33.0}, "percent_in_the_up_spin": 38, "conductivity_over_the_bulk's_if_all_states_had_one_lifetime": 0.783}, "[001]": {"in_quanta_of_2e2_over_h_per_nm_of_width": 33.3, "per_area_of_the_cross_section_per_fOhm_m2": 1.4, "the_bulk's_per_fOhm_m2": 1.74, "over_the_bulk's": 0.806, "quanta_with_the_chemical_potential_shifted_by_eV": {"-0.2": 30.2, "-0.1": 32.0, "+0.1": 33.2, "+0.2": 33.3}, "percent_in_the_up_spin": 32, "conductivity_over_the_bulk's_if_all_states_had_one_lifetime": 0.732}}, "density_of_states_at_the_chemical_potential_per_eV_and_atom_of_the_conductor": 1.16, "the_bulk's_density_of_states": 1.17, "work_function_eV": 4.5, "excess_energy_eV_per_atom": 0.203, "excess_energy_per_nominal_surface_J_m2": 2.88, "moments_in_the_atoms'_spheres_muB": {"least": 1.58, "most": 1.82, "sum": 24.52}}, "r²SCAN": {"lengths_scaled_by": 1.0144, "ballistic_conductance_along": {"[1-10]": {"in_quanta_of_2e2_over_h_per_nm_of_width": 28.4, "per_area_of_the_cross_section_per_fOhm_m2": 1.18, "the_bulk's_per_fOhm_m2": 1.3, "over_the_bulk's": 0.909, "quanta_with_the_chemical_potential_shifted_by_eV": {"-0.2": 29.8, "-0.1": 28.8, "+0.1": 28.4, "+0.2": 29.3}, "percent_in_the_up_spin": 50, "conductivity_over_the_bulk's_if_all_states_had_one_lifetime": 0.901}, "[001]": {"in_quanta_of_2e2_over_h_per_nm_of_width": 27.0, "per_area_of_the_cross_section_per_fOhm_m2": 1.12, "the_bulk's_per_fOhm_m2": 1.26, "over_the_bulk's": 0.892, "quanta_with_the_chemical_potential_shifted_by_eV": {"-0.2": 24.7, "-0.1": 25.6, "+0.1": 28.5, "+0.2": 29.6}, "percent_in_the_up_spin": 41, "conductivity_over_the_bulk's_if_all_states_had_one_lifetime": 0.751}}, "density_of_states_at_the_chemical_potential_per_eV_and_atom_of_the_conductor": 0.706, "the_bulk's_density_of_states": 0.623, "work_function_eV": 4.55, "excess_energy_eV_per_atom": 0.197, "excess_energy_per_nominal_surface_J_m2": 2.71, "moments_in_the_atoms'_spheres_muB": {"least": 1.84, "most": 2.0, "sum": 28.43}}, "RPBE": {"lengths_scaled_by": 1.0254, "ballistic_conductance_along": {"[1-10]": {"in_quanta_of_2e2_over_h_per_nm_of_width": 31.5, "per_area_of_the_cross_section_per_fOhm_m2": 1.3, "the_bulk's_per_fOhm_m2": 1.59, "over_the_bulk's": 0.813, "quanta_with_the_chemical_potential_shifted_by_eV": {"-0.2": 29.6, "-0.1": 29.7, "+0.1": 32.4, "+0.2": 33.4}, "percent_in_the_up_spin": 41, "conductivity_over_the_bulk's_if_all_states_had_one_lifetime": 0.805}, "[001]": {"in_quanta_of_2e2_over_h_per_nm_of_width": 32.5, "per_area_of_the_cross_section_per_fOhm_m2": 1.34, "the_bulk's_per_fOhm_m2": 1.64, "over_the_bulk's": 0.812, "quanta_with_the_chemical_potential_shifted_by_eV": {"-0.2": 28.5, "-0.1": 30.1, "+0.1": 32.9, "+0.2": 33.0}, "percent_in_the_up_spin": 32, "conductivity_over_the_bulk's_if_all_states_had_one_lifetime": 0.735}}, "density_of_states_at_the_chemical_potential_per_eV_and_atom_of_the_conductor": 1.29, "the_bulk's_density_of_states": 1.24, "work_function_eV": 4.19, "excess_energy_eV_per_atom": 0.161, "excess_energy_per_nominal_surface_J_m2": 2.17, "moments_in_the_atoms'_spheres_muB": {"least": 1.67, "most": 1.86, "sum": 25.8}}}, "agreement_on_the_conductance_per_area": {"[1-10]": {"range_across_methods_as_percent_of_their_mean": 14, "it_is": "below the bulk's in every method"}, "[001]": {"range_across_methods_as_percent_of_their_mean": 22, "it_is": "below the bulk's in every method"}}, "inside_the_film": {"about": "In PBEsol. The shares of the conductance along [1-10] weigh each state by its projections on the atoms' spheres, which favour d orbitals.", "layers": 15, "spacings_of_the_top_layers_in_the_bulk_and_here_A": [[1.224, 1.063], [1.224, 1.27], [1.224, 1.219]], "percent_of_the_conductance_by_layer_from_the_top": [["Co", 6.5], ["Co", 5.9], ["Co", 7.1], ["Co", 6.3], ["Co", 6.8], ["Co", 6.9], ["Co", 7.2], ["Co", 6.8], ["Co", 7.2], ["Co", 6.8], ["Co", 6.8], ["Co", 6.3], ["Co", 7.1], ["Co", 5.9], ["Co", 6.5]]}, "structure_in_PBEsol": {"repeat_A": [[2.4482, 0.0, 0.0], [0.0, 3.4623, 0.0]], "currents'_directions": {"[1-10]": [1.0, 0.0, 0.0], "[001]": [0.0, 1.0, 0.0]}, "atoms_A": [["Co", 0.0, 0.0, 7.585], ["Co", 1.224, 1.731, 8.648], ["Co", 0.0, 0.0, 9.919], ["Co", 1.224, 1.731, 11.138], ["Co", 0.0, 0.0, 12.378], ["Co", 1.224, 1.731, 13.596], ["Co", 0.0, 0.0, 14.821], ["Co", 1.224, 1.731, 16.05], ["Co", 0.0, 0.0, 17.279], ["Co", 1.224, 1.731, 18.504], ["Co", 0.0, 0.0, 19.722], ["Co", 1.224, 1.731, 20.962], ["Co", 0.0, 0.0, 22.181], ["Co", 1.224, 1.731, 23.452], ["Co", 0.0, 0.0, 24.515]], "their_moments_muB": [1.82, 1.58, 1.63, 1.62, 1.6, 1.61, 1.59, 1.62, 1.59, 1.61, 1.6, 1.62, 1.63, 1.58, 1.82]}, "notes_on_the_results": {"doubts": ["A start with moments didn't settle or gave no result, so a lower magnetic state may be missed."]}, "run_times": ["PBEsol relaxation of a bulk crystal, in VASP, 2 runs (1 atoms): 10 to 25 s each on 16 vCPUs (AMD EPYC).", "PBEsol bands of a bulk crystal, in VASP (1 atoms): 62 s on 16 vCPUs (AMD EPYC).", "r²SCAN relaxation of a bulk crystal, in VASP, 2 runs (1 atoms): 33 to 88 s each on 16 vCPUs (AMD EPYC, Intel Xeon).", "r²SCAN bands of a bulk crystal, in VASP (1 atoms): 615 s on 16 vCPUs (Intel Xeon).", "RPBE relaxation of a bulk crystal, in VASP, 2 runs (1 atoms): 8 to 26 s each on 16 vCPUs (AMD EPYC, Intel Xeon).", "RPBE bands of a bulk crystal, in VASP (1 atoms): 93 s on 16 vCPUs (AMD EPYC).", "PBEsol relaxation of a film, in VASP, 3 runs (15 atoms): 742 to 2,828 s each on 16 vCPUs (AMD EPYC, Intel Xeon).", "PBEsol single point of a film, in VASP, 4 runs (15 atoms): 722 to 11,082 s each on 16 vCPUs (AMD EPYC, Intel Xeon).", "PBEsol bands of a film, in VASP (15 atoms): 2,578 s on 16 vCPUs (AMD EPYC).", "PBEsol single point of a bulk crystal, in VASP (1 atoms): 150 s on 16 vCPUs (AMD EPYC).", "r²SCAN bands of a film, in VASP (15 atoms): 4,346 s on 16 vCPUs (AMD EPYC).", "r²SCAN single point of a film, in VASP (15 atoms): 6,805 s on 16 vCPUs (AMD EPYC).", "r²SCAN single point of a bulk crystal, in VASP (1 atoms): 495 s on 16 vCPUs (Intel Xeon).", "RPBE bands of a film, in VASP (15 atoms): 2,267 s on 16 vCPUs (Intel Xeon).", "RPBE single point of a film, in VASP (15 atoms): 1,171 s on 16 vCPUs (Intel Xeon).", "RPBE single point of a bulk crystal, in VASP (1 atoms): 133 s on 16 vCPUs (AMD EPYC)."]}